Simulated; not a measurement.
{"material": "Ir(001) on TaN-ended TaN(10−11) (tungsten carbide structure)", "family": "metal films on ceramics with which they would react", "design": {"metal": "Ir(001)", "substrate": "theta-TaN(10-11):TaN"}, "interface": "Ir(001) on TaN-ended TaN(10−11) (tungsten carbide structure)", "metal_structure": "fcc", "model": "A clean film on a clean face, at 0 K. It is strained to a common cell with at least six of its atoms to a layer, and never to a smaller one or a multiple of that, even where the two lattices match, so it usually meets the face at many different sites. The work of adhesion is the work to part them, or twice the metal's surface energy if that is less. The contact angle follows from it by the Young–Dupré equation.", "method": "r²SCAN+rVV10 with PAW at 450 eV, in the DFT code. The learned potential PET-MAD searched for the face's reconstruction and the film's placing, and DFT relaxed the lowest that it found, with the ceramic's lower half held and the film's outer layers rigid. There is no dipole correction. Each material's crystal and surface energy, and an insulator's band edges, were calculated once beforehand, and aren't among this design's timed runs.", "check_against_measurements": {"summary": "This method failed its check. On 45 pairs that would react, changes in the work of adhesion were 1.3 J/m² from those of liquid drops, mostly read at second hand, where 0.45 was allowed and predicting none gives 0.94. Under half of the large changes had the right sign. The drops' works were divided by 0.78, for temperature. A real drop lies on the products of its reaction, while this film lies on the unreacted crystal. The angle was not scored, and the height and any barrier are unchecked.", "properties": {}}, "warnings": ["This face's ending names its highest atoms, or an ionic crystal's highest cation, which needn't make up its whole outer plane."], "work_of_adhesion_J_per_m2": 4.94, "work_to_part_J_per_m2": 4.94, "work_to_part_before_sides_relax_J_per_m2": 5.36, "work_to_part_by_PET_MAD_J_per_m2": 3.76, "given_back_as_sides_relax_J_per_m2": {"film": 0.23, "ceramic": 0.19}, "contact_angle_degrees": 67, "metal_surface_energy_J_per_m2": 3.55, "ceramic_surface_energy_mean_of_both_faces_J_per_m2": 3.71, "first_layer_above_highest_ceramic_atom_angstrom": 1.96, "first_layer_to_nearest_ceramic_atom": {"Ir–N": {"least_angstrom": 2.05, "mean_angstrom": 2.36, "film_atoms": 12, "film_atoms_near_the_least": 8, "near_means_within_angstrom": 0.35}, "Ir–Ta": {"least_angstrom": 2.59, "mean_angstrom": 2.69, "film_atoms": 12, "film_atoms_near_the_least": 12, "near_means_within_angstrom": 0.35}}, "in_the_top_angstrom_of_a_cell_of_the_bare_face": "1 N and 1 Ta", "area_angstrom2": 90.0, "film_principal_strains": [0.0131, 0.0066], "angle_as_laid_between_film_shortest_in_plane_bond_and_face_shortest_repeat_degrees": 20.5, "k_mesh": [3, 3, 1], "crystals": ["TaN is indexed in P-6m2, with a = 2.930 Å, c = 2.880 Å, as DFT relaxed it. It started from the Crystallography Open Database's entry 1538016, which PET-MAD relaxed first."], "structure_relaxed_by_PET_MAD": {"cell_angstrom": [[6.127, 5.474, 0.0], [-7.242, 8.212, 0.0], [0.0, 0.0, 26.587]], "elements": ["N", "N", "N", "N", "N", "N", "N", "N", "Ta", "Ta", "Ta", "Ta", "Ta", "Ta", "Ta", "Ta", "N", "N", "N", "N", "N", "N", "N", "N", "Ta", "Ta", "Ta", "Ta", "Ta", "Ta", "Ta", "Ta", "N", "N", "N", "N", "N", "N", "N", "N", "Ta", "Ta", "Ta", "Ta", "Ta", "Ta", "Ta", "Ta", "N", "N", "N", "N", "N", "N", "N", "N", "Ta", "Ta", "Ta", "Ta", "Ta", "Ta", "Ta", "Ta", "N", "N", "N", "N", "N", "N", "N", "N", "Ta", "Ta", "Ta", "Ta", "Ta", "Ta", "Ta", "Ta", "Ir", "Ir", "Ir", "Ir", "Ir", "Ir", "Ir", "Ir", "Ir", "Ir", "Ir", "Ir", "Ir", "Ir", "Ir", "Ir", "Ir", "Ir", "Ir", "Ir", "Ir", "Ir", "Ir", "Ir", "Ir", "Ir", "Ir", "Ir", "Ir", "Ir", "Ir", "Ir", "Ir", "Ir", "Ir", "Ir", "Ir", "Ir", "Ir", "Ir", "Ir", "Ir", "Ir", "Ir", "Ir", "Ir", "Ir", "Ir"], "positions_angstrom": [[-2.155, 8.625, 13.271], [0.979, 11.372, 13.276], [-1.051, 5.865, 13.269], [1.949, 8.607, 13.294], [-0.097, 3.102, 13.314], [3.02, 5.859, 13.259], [-6.27, 8.628, 13.245], [-3.182, 11.342, 13.273], [0.008, 9.436, 13.151], [-3.01, 6.664, 13.183], [1.055, 6.647, 13.212], [-2.02, 3.95, 13.118], [2.108, 3.927, 13.148], [-1.003, 1.157, 13.201], [-4.12, 9.406, 13.176], [-1.01, 12.137, 13.188], [-1.022, 10.597, 11.514], [-4.09, 7.847, 11.5], [0.012, 7.845, 11.507], [-3.041, 5.118, 11.502], [1.061, 5.098, 11.509], [-2.021, 2.366, 11.502], [2.088, 2.374, 11.507], [5.166, 5.098, 11.501], [-2.031, 8.646, 11.19], [-5.072, 5.912, 11.184], [-0.962, 5.906, 11.177], [2.066, 8.638, 11.196], [0.047, 3.155, 11.203], [3.128, 5.901, 11.176], [-6.139, 8.641, 11.182], [-3.07, 11.372, 11.187], [-3.033, 9.815, 9.589], [-6.098, 7.083, 9.589], [-1.987, 7.086, 9.591], [1.075, 9.815, 9.591], [-0.943, 4.34, 9.592], [2.117, 7.084, 9.592], [0.098, 1.608, 9.592], [3.161, 4.344, 9.587], [-0.974, 10.604, 9.279], [-4.038, 7.867, 9.279], [0.07, 7.867, 9.279], [-2.993, 5.13, 9.279], [1.115, 5.13, 9.279], [-1.948, 2.392, 9.279], [2.16, 2.392, 9.279], [5.224, 5.13, 9.279], [-0.923, 9.055, 7.664], [-3.987, 6.318, 7.664], [0.121, 6.318, 7.664], [-2.942, 3.58, 7.664], [1.166, 3.58, 7.664], [4.23, 6.318, 7.664], [-5.032, 9.055, 7.664], [-1.968, 11.792, 7.664], [-2.988, 9.835, 7.373], [-6.052, 7.097, 7.373], [-1.943, 7.097, 7.373], [1.12, 9.835, 7.373], [-0.899, 4.36, 7.373], [2.165, 7.097, 7.373], [0.146, 1.623, 7.373], [3.21, 4.36, 7.373], [-2.902, 8.299, 5.837], [0.161, 11.036, 5.837], [-1.858, 5.562, 5.837], [1.206, 8.299, 5.837], [-0.813, 2.825, 5.837], [2.251, 5.562, 5.837], [-7.011, 8.299, 5.837], [-3.947, 11.036, 5.837], [-0.903, 9.062, 5.5], [-3.967, 6.325, 5.5], [0.141, 6.325, 5.5], [-2.922, 3.588, 5.5], [1.186, 3.588, 5.5], [4.25, 6.325, 5.5], [-5.012, 9.062, 5.5], [-1.948, 11.799, 5.5], [-0.212, 14.427, 15.288], [1.471, 12.322, 15.186], [3.371, 10.337, 15.481], [-2.028, 16.543, 15.31], [-2.262, 12.632, 15.42], [-0.534, 10.535, 15.498], [1.362, 8.52, 15.318], [-4.058, 14.648, 15.26], [1.744, 16.275, 15.441], [3.612, 14.188, 15.322], [5.398, 12.117, 15.23], [0.025, 18.346, 15.472], [-0.102, 16.342, 17.262], [1.692, 14.248, 17.226], [3.478, 12.295, 17.267], [5.291, 10.245, 17.299], [-2.154, 14.561, 17.236], [-0.378, 12.525, 17.292], [1.431, 10.443, 17.286], [3.315, 8.353, 17.241], [-4.225, 12.769, 17.309], [-2.436, 10.647, 17.281], [-0.571, 8.559, 17.248], [1.226, 6.608, 17.255], [-0.25, 14.444, 19.17], [1.561, 12.391, 19.17], [3.372, 10.338, 19.17], [-2.06, 16.496, 19.17], [-2.292, 12.619, 19.17], [-0.481, 10.566, 19.17], [1.329, 8.513, 19.17], [-4.103, 14.672, 19.17], [1.793, 16.268, 19.17], [3.603, 14.215, 19.17], [5.414, 12.162, 19.17], [-0.018, 18.321, 19.17], [-0.134, 16.382, 21.087], [1.677, 14.329, 21.087], [3.488, 12.276, 21.087], [5.298, 10.224, 21.087], [-2.176, 14.558, 21.087], [-0.366, 12.505, 21.087], [1.445, 10.452, 21.087], [3.256, 8.399, 21.087], [-4.219, 12.733, 21.087], [-2.408, 10.68, 21.087], [-0.597, 8.627, 21.087], [1.213, 6.574, 21.087]]}, "structure_relaxed_by_DFT": {"cell_angstrom": [[6.127, 5.474, 0.0], [-7.242, 8.212, 0.0], [0.0, 0.0, 26.587]], "elements": ["N", "N", "N", "N", "N", "N", "N", "N", "Ta", "Ta", "Ta", "Ta", "Ta", "Ta", "Ta", "Ta", "N", "N", "N", "N", "N", "N", "N", "N", "Ta", "Ta", "Ta", "Ta", "Ta", "Ta", "Ta", "Ta", "N", "N", "N", "N", "N", "N", "N", "N", "Ta", "Ta", "Ta", "Ta", "Ta", "Ta", "Ta", "Ta", "N", "N", "N", "N", "N", "N", "N", "N", "Ta", "Ta", "Ta", "Ta", "Ta", "Ta", "Ta", "Ta", "N", "N", "N", "N", "N", "N", "N", "N", "Ta", "Ta", "Ta", "Ta", "Ta", "Ta", "Ta", "Ta", "Ir", "Ir", "Ir", "Ir", "Ir", "Ir", "Ir", "Ir", "Ir", "Ir", "Ir", "Ir", "Ir", "Ir", "Ir", "Ir", "Ir", "Ir", "Ir", "Ir", "Ir", "Ir", "Ir", "Ir", "Ir", "Ir", "Ir", "Ir", "Ir", "Ir", "Ir", "Ir", "Ir", "Ir", "Ir", "Ir", "Ir", "Ir", "Ir", "Ir", "Ir", "Ir", "Ir", "Ir", "Ir", "Ir", "Ir", "Ir"], "positions_angstrom": [[-2.175, 8.596, 13.26], [0.964, 11.376, 13.283], [-1.064, 5.862, 13.261], [1.933, 8.591, 13.279], [-0.119, 3.093, 13.303], [2.998, 5.85, 13.252], [-6.284, 8.594, 13.245], [-3.254, 11.34, 13.353], [0.037, 9.448, 13.11], [-3.0, 6.664, 13.156], [1.072, 6.656, 13.186], [-1.998, 3.964, 13.084], [2.095, 3.951, 13.103], [-0.978, 1.157, 13.173], [-4.1, 9.386, 13.128], [-0.994, 12.149, 13.15], [-1.026, 10.597, 11.522], [-4.088, 7.837, 11.493], [0.018, 7.844, 11.511], [-3.037, 5.119, 11.499], [1.062, 5.103, 11.496], [-2.012, 2.362, 11.509], [2.096, 2.368, 11.512], [5.167, 5.088, 11.506], [-2.024, 8.649, 11.182], [-5.07, 5.913, 11.179], [-0.961, 5.91, 11.168], [2.075, 8.639, 11.188], [0.05, 3.154, 11.195], [3.132, 5.9, 11.169], [-6.138, 8.64, 11.171], [-3.074, 11.369, 11.207], [-3.031, 9.823, 9.596], [-6.094, 7.082, 9.591], [-1.984, 7.086, 9.592], [1.079, 9.819, 9.591], [-0.938, 4.341, 9.59], [2.122, 7.084, 9.593], [0.1, 1.609, 9.594], [3.171, 4.338, 9.595], [-0.974, 10.604, 9.279], [-4.038, 7.867, 9.279], [0.07, 7.867, 9.279], [-2.993, 5.13, 9.279], [1.115, 5.13, 9.279], [-1.948, 2.392, 9.279], [2.16, 2.392, 9.279], [5.224, 5.13, 9.279], [-0.923, 9.055, 7.664], [-3.987, 6.318, 7.664], [0.121, 6.318, 7.664], [-2.942, 3.58, 7.664], [1.166, 3.58, 7.664], [4.23, 6.318, 7.664], [-5.032, 9.055, 7.664], [-1.968, 11.792, 7.664], [-2.988, 9.835, 7.373], [-6.052, 7.097, 7.373], [-1.943, 7.097, 7.373], [1.12, 9.835, 7.373], [-0.899, 4.36, 7.373], [2.165, 7.097, 7.373], [0.146, 1.623, 7.373], [3.21, 4.36, 7.373], [-2.902, 8.299, 5.837], [0.161, 11.036, 5.837], [-1.858, 5.562, 5.837], [1.206, 8.299, 5.837], [-0.813, 2.825, 5.837], [2.251, 5.562, 5.837], [-7.011, 8.299, 5.837], [-3.947, 11.036, 5.837], [-0.903, 9.062, 5.5], [-3.967, 6.325, 5.5], [0.141, 6.325, 5.5], [-2.922, 3.588, 5.5], [1.186, 3.588, 5.5], [4.25, 6.325, 5.5], [-5.012, 9.062, 5.5], [-1.948, 11.799, 5.5], [-0.222, 14.414, 15.268], [1.515, 12.323, 15.196], [3.346, 10.329, 15.439], [-2.056, 16.532, 15.266], [-2.251, 12.646, 15.362], [-0.551, 10.54, 15.441], [1.342, 8.52, 15.283], [-4.095, 14.621, 15.235], [1.746, 16.273, 15.309], [3.626, 14.184, 15.291], [5.379, 12.089, 15.203], [0.004, 18.349, 15.424], [-0.106, 16.353, 17.192], [1.666, 14.28, 17.189], [3.454, 12.285, 17.206], [5.282, 10.233, 17.232], [-2.18, 14.559, 17.196], [-0.384, 12.519, 17.226], [1.416, 10.433, 17.227], [3.273, 8.361, 17.198], [-4.222, 12.755, 17.23], [-2.442, 10.647, 17.223], [-0.606, 8.568, 17.203], [1.2, 6.593, 17.206], [-0.261, 14.433, 19.107], [1.55, 12.38, 19.107], [3.36, 10.327, 19.107], [-2.072, 16.486, 19.107], [-2.303, 12.608, 19.107], [-0.493, 10.555, 19.107], [1.318, 8.502, 19.107], [-4.114, 14.661, 19.107], [1.781, 16.258, 19.107], [3.592, 14.205, 19.107], [5.403, 12.152, 19.107], [-0.029, 18.311, 19.107], [-0.145, 16.372, 21.024], [1.666, 14.319, 21.024], [3.476, 12.266, 21.024], [5.287, 10.213, 21.024], [-2.188, 14.547, 21.024], [-0.377, 12.494, 21.024], [1.434, 10.441, 21.024], [3.244, 8.388, 21.024], [-4.23, 12.722, 21.024], [-2.419, 10.669, 21.024], [-0.609, 8.616, 21.024], [1.202, 6.563, 21.024]]}, "notes_on_the_results": {"warnings": ["By PET-MAD's energies of known phases, these two would react, by 0.18 eV an atom. This is their contact before any new phase has grown."]}, "run_times": ["search of a film's placings with PET-MAD (128 atoms): 58 s on 16 vCPUs (Intel Xeon).", "r²SCAN+rVV10 relaxation of a slab, 5 runs (48 to 128 atoms): 73 to 757 s each on 16 vCPUs (Intel Xeon)."]}